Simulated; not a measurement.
{"formula": "LaCuSe2", "space_group": "P2_1/c", "property": "vacancy", "of": {"defect": "La vacancy", "charge": 0}, "method": {"name": "r²SCAN supercell, relaxed in a fixed cell", "program": "dft", "known_error": "In 25 pure metals the vacancy's energy was 0.3 eV from the measured one on average and up to 1.1 eV off, and five vacancies other than O's in compounds with a gap were 0.2 to 1.1 eV too low; no alloy or metallic compound was checked, and of magnetic compounds only two oxides, whose O vacancies were 0.3 and 0.9 eV too high."}, "notes": ["It is in a supercell of 64 atoms that repeats every 12.0 Å.", "In the compound the chemical potential of La is at most its element's, and wherever it is lower, the vacancy costs less by as much.", "This functional tends to spread holes that may really be localised, with a distortion and a deep level, and no starting structure was made to localise a single one.", "Only the neutral defect was calculated, though in a crystal with a gap a charged one may cost less.", "The remaining notes are on the crystal's structure and ground state.", "r²SCAN puts Cu's and Ag's filled d levels too high, so such a compound's gap is typically 0.6 to 1.1 eV too narrow, and can close."], "caution": "Some of these results are doubtful; see the notes after them.", "values": {"formation_energy_with_its_atom_put_in_its_element_eV": 7.07, "the_same_with_no_atom_moved_eV": 7.47, "element_as": "double hcp La (space group P6_3/mmc)", "change_of_net_moment_muB": null}, "structure": {"cell": {"a": 6.853, "b": 7.596, "c": 7.24, "beta": 97.26}, "sites": [["La", "4e", 0.191, 0.0503, 0.2999], ["Cu", "4e", 0.4314, 0.6571, 0.452], ["Se", "4e", 0.0901, 0.7249, 0.4985], ["Se", "4e", 0.4088, 0.1144, 0.7229]], "relaxed_in": "r²SCAN", "starting_structure": "a measured one from the Crystallography Open Database"}, "ground_state": {"method": "r²SCAN", "program": "dft", "energy_above_hull_meV_per_atom": 0, "magnetic_order": "none"}, "notes_on_the_results": {"notes": ["Relaxing moves the nearest atoms: 7 Se by 0.01 Å outwards on average; 3 Cu by 0.07 to 0.85 Å inwards. That counts only the distance from the site, and the whole move is up to 1.46 Å. The distances that shorten by 0.4 Å or more, to under 3.6 Å, are 1 Cu–La from 3.70 to 3.15 Å, 1 Cu–Se from 4.00 to 2.55 Å and 1 Cu–Cu from 3.89 to 3.03 Å.", "It has no moment in this cell, where both spins share an odd number of electrons equally, though a lone vacancy would have at least one unpaired. The crystal's gap in r²SCAN is 1.20 eV, and the vacancy leaves 3.0 holes in the valence band or near it. Electrons or holes crowd the band of so small a cell, and an estimate of that, 0.37 eV, has been taken off the energy. Even so, the vacancy's energy can lie 0.5 eV from a lone one's.", "A learned potential (PET-OMat) gave DFT its first guess, and found no other low minimum by pushing the atoms around this vacancy. From the undistorted crystal, DFT reached the same energy. Eight further starting structures for DFT had a new bond between two of the vacancy's anions, or one anion moved into the empty site. Those gave no clearly lower form. Also relaxed: the same site from a starting structure with an anion in the empty site, 0.13 eV higher (its largest move is Cu's 2.06 Å and its shortest new contact is Cu–Se at 2.37 Å); the same site from a starting structure with bonded anions, 0.58 eV higher (its largest move is Se's 0.95 Å and its shortest new contact is Se–Se at 2.47 Å); the same site from a starting structure with an anion in the empty site, 0.66 eV higher (its largest move is Se's 0.77 Å and its shortest new contact is Se–Se at 2.53 Å); the same site from a starting structure with an anion in the empty site, 0.79 eV higher. A hybrid might put the form with bonded anions lowest, since a functional without exact exchange favours holes that are spread out. HSE with 34.5% exact exchange and spin–orbit coupling puts the Te–Te pair of CdTe's Cd vacancy 0.52 eV under the tetrahedral form (Kavanagh et al., arXiv:2103.00984)."]}, "run_times": {"this_property": ["The learned potential PET-OMat, relaxations of a supercell with a vacancy (63 atoms, 1 defect position): 49 s on 16 vCPUs (AMD EPYC).", "r²SCAN relaxation in a fixed cell, 11 runs (4 k-points): from 36 s (64 atoms, 5 steps) to 4.0 min (63 atoms, 22 steps) on 16 vCPUs (AMD EPYC), summing to 21 min.", "r²SCAN single point, 23 runs (63 atoms): from 22 s (4 k-points) to 94 s (4 k-points, spin-polarised) on 16 vCPUs (AMD EPYC), summing to 21 min.", "r²SCAN single point, 2 runs (16 atoms): 15 s (16 k-points) and 25 s (48 k-points) on 4 vCPUs (AMD EPYC).", "Together these used 12 vCPU-hours.", "Its runs, timed or not, include those on the perfect crystal, but not any shared ones behind its element's energy."]}}